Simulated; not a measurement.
{"formula": "Pd2TeO6", "space_group": "P4_2/mnm", "property": "plasma frequency and Fermi velocity", "method": {"name": "r²SCAN", "program": "The DFT code and BoltzTraP2 26.3.1", "known_error": "In our tests on 28 metals, its plasma frequencies missed the measured ones by 13% in the median and were mostly too high, most of all in the magnets Fe and FeSn, at 1.7 and 2.6 times the measured."}, "notes": ["BoltzTraP2 interpolated the bands from 660 irreducible k-points. The sums over the Fermi surface are at 300 K, without spin–orbit coupling. The plasma frequency is Drude's, unscreened. All electrons are taken to have one mean free path λ, which isn't calculated. Correlations that make electrons heavier are left out."], "caution": "Some of these results are doubtful; see the notes after them.", "structure": {"cell": {"a": 4.662, "c": 9.498}, "sites": [["Pd", "4e", 0, 0, 0.332], ["Te", "2a", 0, 0, 0], ["O", "4f", 0.3022, 0.3022, 0], ["O", "8j", 0.3085, 0.3085, 0.3375]], "relaxed_in": "r²SCAN", "starting_structure": "a calculated one from the Alexandria database"}, "values": {"plasma_frequency_eV": 1.26, "rms_fermi_velocity_1e5_m_per_s": 2.24, "resistivity_times_mean_free_path_1e-16_ohm_m2": 75.9, "lowest_plasma_frequency_eV": 1.14, "highest_plasma_frequency_eV": 1.32, "resistivity_times_mean_free_path_along_best_axis_1e-16_ohm_m2": 73.7, "resistivity_times_mean_free_path_along_worst_axis_1e-16_ohm_m2": 80.8}, "ground_state": {"method": "r²SCAN", "program": "dft", "energy_above_hull_meV_per_atom": 8, "magnetic_order": "none"}, "notes_on_the_results": {"notes": ["The plasma frequency is 1.32 eV in the ab plane and 1.14 along c, with a root mean square of 1.26. On their own k-mesh, these sums have 0.14 states per eV and atom at the Fermi level.", "The resistivity times λ is 73.7 × 10⁻¹⁶ Ω m² in the ab plane and 80.8 along c, with a harmonic mean of 75.9.", "In this method it has few carriers, whose number rests on a slight overlap of the bands, so these figures are only rough.", "The remaining notes are on the crystal's structure and ground state.", "The ground state's bands, in r²SCAN, touch or overlap only slightly, and that functional can close a real gap."]}, "run_times": {"this_property": ["r²SCAN single point with band energies, 7 runs (18 atoms, 216 k-points): from 8 s (bands at 50 k-points) to 23 s (bands at 660 k-points) on 16 vCPUs (AMD EPYC), summing to 2.0 min.", "BoltzTraP2, band interpolation and Boltzmann transport, 4 runs (18 atoms, 6 bands): from 2 s (252 irreducible k-points) to 5 s (660 irreducible k-points) on 4 vCPUs (AMD EPYC), summing to 13 s.", "Together these used 33 vCPU-minutes."]}}